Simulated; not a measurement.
{"fragment": "SiCl4", "formula": "SiCl4", "covered_by": "PF3*, 2 in the cell, or 1.7 a nm²", "face": "NiSi₂(111)", "about": "Part of a network of reactions for the thermal atomic layer deposition of NiSi2 on itself. The slab was cut from the crystal at rev-vdW-DF2's lattice (a = 5.437 Å), and is 10.9 Å thick, with its lowest 50% of atoms held and Si outermost. In rev-vdW-DF2 it had the lowest surface energy of 18 endings of 9 low-index faces that aren't polar, each in its smallest cell, at chemical potentials midway between those of the film's equilibria with its two neighbouring solids. In rev-vdW-DF2's tests of this slab with Cl, CO and an adatom, a finer k-mesh than the energies' moved an energy of adsorption by up to 0.02 eV (2.5%), a wider cell (where the site was the same) by 0.009 eV (1.1%), and more held layers by 0.01 eV (1.2%), where the percentages are of those energies' mean size.", "method": "Plane-wave PAW DFT in our DFT code. rev-vdW-DF2 made the structures and vibrations, from starts that learned potentials proposed, and r²SCAN+rVV10, optB88-vdW and RPBE are single points on those structures. optB88-vdW is close kin to rev-vdW-DF2, so their agreement shows little. RPBE has no dispersion, so it binds large fragments too weakly, to the slab and to each other. A star marks what is adsorbed. Energies are electronic, with no zero-point energy unless they say so. PET-MAD ran with D3 dispersion. The slab is Ni36Si72, with its lowest 54 atoms held, in a cell of 1.15 nm² by 30 Å, with a dipole correction. Its k-mesh is 2×2 shifted for structures and 3×3 shifted for energies, which are extrapolated from a Gaussian smearing of 0.2 eV. Each energy had a search for lower electronic states. rev-vdW-DF2's also tested for a magnet, and the other methods have spin only where it found one. In a bond or a structure the slab's atoms are marked (s) and the layer's (l), and z is from the slab's highest atom under the layer alone. Atoms count as bonded within 1.22 times the sum of their covalent radii plus 0.1 Å, and hollows of different stacking aren't told apart. Wavenumbers are with the slab held still, so by the reduced mass the stretch of a bond to one of its atoms is too low, by up to about half where that atom is much the lighter. The layer is held still too, so the stretch of a heavy atom's bond to one of its light atoms can be several times too low. The layer's copies are spectators, and whatever the equation names is added to them. Every structure has that same count, which stay whole on the slab but are arranged anew, and its energy is taken against the layer alone, as its own search arranged it, which needn't be the lowest way. What is added can squeeze the spectators into the rest of a small cell, which can cost more than on a wide face at this coverage. Only a metal atom that is added, bare or in a complex, may bond to spectators, and not if one of its ligands is their like. Any other bond to one counts as another species, and so as another step. Whether such a layer would form, or last at a process's temperature, isn't tested here.", "the_layer_alone_in_rev-vdW-DF2": {"copies_by_their_bonds": {"P to 1 Si": 2}}, "known_errors": ["Against 9 binding energies of H, O and small molecules on Ru, Rh and Ir, derived from measurements, the mean absolute error was 0.33 eV (29% of the mean size) in rev-vdW-DF2, 0.49 (43%) in r²SCAN+rVV10, 0.33 (29%) in optB88-vdW and 0.29 (25%) in RPBE. In rev-vdW-DF2, all of them were too strong. RPBE's error is mostly that of NH₃ and two alkanes, which it binds too weakly or not at all. In rev-vdW-DF2, 7 differences between them of over 0.2 eV (0.61 on average) were 25% off, and 100% had the right sign. So rev-vdW-DF2 missed our pass mark (0.2 eV and 25%, with differences under 50% off and 85% right in sign). Trends between faces are barely tested. No measured case had a halogen, a precursor or a large ligand, or was on Mo or a compound.", "That check is of clean faces. Among spectators only two values were checked, water's binding among O on Ru and CO's barrier to burning among O on Rh (with 0.44 of a layer, against the measured 0.5), and the mean absolute error was 0.18 eV (20% of the mean size) in rev-vdW-DF2, 0.33 (37%) in r²SCAN+rVV10, 0.18 (21%) in optB88-vdW and 0.27 (30%) in RPBE. These are too few for a pass.", "A lower arrangement may exist. A fragment that is no step's reactant has seldom had such a start.", "Of 161 random states and tops on covered faces, a search twice as long from another seed found one lower by over 0.1 eV for 29 (18%), by 1.12 eV at most, and only a higher one for 25. It found one for 1 of the 2 that had none.", "In 14 random cases with no spin in the narrower cells, VASP's r²SCAN+rVV10 gave the saddles' heights over their two ends within 0.008 eV of this program's on average (1.0% of their mean size), and 0.04 eV at worst."], "search": "The learned potential PET-MAD relaxed 56 starts, and then 32 changes to the lowest. The starts brought the free molecule down onto the layer or into a hole in it, or took its poses from the clean face, so a lower form may lie behind a barrier. Another learned potential relaxed the lowest again. DFT relaxed 5 of the proposed structures.", "reaction": "SiCl4(g) → SiCl4*", "its_energy_eV": {"covered": {"rev-vdW-DF2": -0.46, "r²SCAN+rVV10": -0.46, "optB88-vdW": -0.62, "RPBE": 0.22, "range": "0.84 eV, 191% of their mean size (0.16 eV without RPBE)", "signs": "differ, but only by RPBE's"}, "clean": {"rev-vdW-DF2": -0.4, "r²SCAN+rVV10": -0.42, "optB88-vdW": -0.52, "RPBE": 0.23}}, "rise_from_the_clean_face_eV": {"rev-vdW-DF2": -0.05, "r²SCAN+rVV10": -0.04, "optB88-vdW": -0.1, "RPBE": -0.01, "range": "0.09 eV, of values near zero (0.06 eV without RPBE)", "signs": "too near zero to tell"}, "in_rev-vdW-DF2": {"bonded": "it lies clear of the slab", "bonded_on_the_clean_face": "no bond to the slab", "bonds_to_the_slab_Å": "none, and the nearest contact is 3.84 Å", "own_bonds_Å": {"Cl1–Si2": 2.04, "Si2–Cl3": 2.04, "Si2–Cl4": 2.04, "Si2–Cl5": 2.04}, "bader_charge_e": -0.05, "bader_charges_e": {"Cl1": -0.72, "Si2": 2.86, "Cl3": -0.73, "Cl4": -0.73, "Cl5": -0.73}, "work_function_eV": {"the_layer_alone": 4.33, "with_it": 4.34}, "wavenumbers_cm-1": "10 11 14 33 33 35 139 139 202 205 206 393 578 578 590", "to_the_nearest_spectators_Å": ["Cl5–F(l) 4.19", "Cl5–F(l) 4.60"], "structure_Å": "Cl1 0.00 0.00 5.95; Si2 0.00 -0.01 3.91; Cl3 -0.02 1.92 3.23; Cl4 -1.65 -0.99 3.24; Cl5 1.68 -0.95 3.24; F(l) 5.74 -1.95 2.94; F(l) 4.56 2.62 2.97"}, "run_times": ["a search for a fragment's layers with the learned potential PET-MAD (144 atoms): 3,262 s on 16 vCPUs (AMD EPYC).", "anneals by molecular dynamics, and relaxations with a learned potential, and not DFT (116 atoms): 118 s on one shared H100.", "relaxations with a learned potential, and not DFT, 2 runs (116 to 121 atoms): 2 s each on one shared H100.", "rev-vdW-DF2 relaxation of a slab in our DFT code, 9 runs (116 to 121 atoms): 98 to 759 s each on 16 vCPUs (AMD EPYC, Intel Xeon).", "rev-vdW-DF2 single point on a slab in our DFT code, with a search for lower electronic states, 4 runs (116 to 121 atoms): 29 to 662 s each on 16 vCPUs (AMD EPYC, Intel Xeon).", "a search for a fragment's poses with the learned potential PET-MAD (113 atoms): 900 s on 16 vCPUs (AMD EPYC).", "a search for a fragment's poses among spectators with the learned potential PET-MAD (121 atoms): 517 s on 16 vCPUs (Intel Xeon).", "r²SCAN+rVV10 single point on a slab in our DFT code, with a search for lower electronic states, 2 runs (116 to 121 atoms): 179 to 672 s each on 16 vCPUs (AMD EPYC, Intel Xeon).", "optB88-vdW single point on a slab in our DFT code, with a search for lower electronic states, 2 runs (116 to 121 atoms): 109 to 340 s each on 16 vCPUs (Intel Xeon).", "RPBE single point on a slab in our DFT code, with a search for lower electronic states, 2 runs (116 to 121 atoms): 111 to 116 s each on 16 vCPUs (Intel Xeon).", "rev-vdW-DF2 force constants of an adsorbate by finite differences in our DFT code (121 atoms): 848 s on 16 vCPUs (AMD EPYC)."]}